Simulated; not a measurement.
{"formula": "Cs2KSnBr6", "space_group": "I4/m", "property": "refractive index and optical absorption", "method": {"name": "r²SCAN+rVV10 by independent particles, moved to HSE06's gap, without excitons, local fields, phonons or spin–orbit coupling", "program": "dft", "known_error": "We have no test on magnets, and in our tests on 54 other crystals with direct gaps over 1.2 eV, it missed the refractive index measured below the gap by 3% on average."}, "notes": ["Spin–orbit coupling, which is left out, may change the gap and this spectrum.", "The onsets share the error of HSE06's gap. We have no test on such magnets, and in our tests on 44 magnetic insulators of 3d metals HSE06 missed the measured gap by 0.7 eV on average.", "The remaining notes are on the crystal's structure and ground state.", "r²SCAN+rVV10 can choose the wrong magnetic order, or give one to a crystal that really has none."], "caution": "Some of these results are doubtful; see the notes after them.", "values": {"refractive_index_at_long_wavelengths": 2.01, "electronic_permittivity": 4.03, "refractive_index_at_589_nm": 1.89, "refractive_index_at_589_nm_by_polarisation": {"across c": 1.91, "along c": 1.87}, "birefringence_at_long_wavelengths": 0.135, "birefringence_at_589_nm": 0.041, "abbe_number": null, "onset_of_direct_absorption_at_1_per_μm_eV": 0.87, "onset_above_band_gap_eV": 0.19, "onset_of_direct_absorption_at_10_per_μm_eV": 0.87, "direct_absorption_at_589_nm_per_μm": 0, "efficiency_of_an_ideal_solar_cell_0.5_μm_thick_by_direct_absorption_percent": 3.2}, "structure": {"cell": {"a": 8.037, "c": 11.903}, "sites": [["Cs", "4d", 0, 0.5, 0.25], ["K", "2a", 0, 0, 0], ["Sn", "2b", 0, 0, 0.5], ["Br", "4e", 0, 0, 0.2659], ["Br", "8h", 0.2032, 0.3288, 0]], "relaxed_in": "r²SCAN+rVV10", "starting_structure": "a calculated one from the Open Quantum Materials Database"}, "ground_state": {"method": "r²SCAN+rVV10", "program": "dft", "energy_above_hull_meV_per_atom": 67, "magnetic_order": "antiferromagnetic"}, "notes_on_the_results": {"notes": ["Every transition is moved up by 0.46 eV, which makes the least direct gap 0.87 eV, as in HSE06. The band gap in HSE06 is 0.68 eV, and without phonons nothing is absorbed between the two.", "The transition across r²SCAN+rVV10's least direct gap is weak: its Kane energy 2|p|²/m is 0.15 eV, as a mean over polarisations (0.00 across c and 0.44 along c). No transition at that point up to 3.0 eV higher has a mean Kane energy of 1 eV. But absorption is strong just above that gap, so the transition across the least direct gap doesn't describe the edge.", "Up to 8 eV, the mean ε₂, smoothed by 0.1 eV, has peaks of 1.2 at 3.0 eV, 4.8 at 4.9 eV and 5.8 at 7.3 eV.", "The mean index rises by 0.1468 from 656 to 486 nm, for an Abbe number of 6.1, which doesn't count, since the crystal absorbs at or near those wavelengths.", "Sunlight (AM1.5G) offers 61.1 mA/cm² above the band gap of 0.68 eV, of which a film 500 nm thick on a mirror, with no reflection at its front, absorbs 9.7 by direct transitions. With only the radiative loss of a perfect absorber with that gap, a film's efficiency would be 3.2%. That is as uncertain as the absorption near the edge.", "The shift exceeds the gap that it corrects, so the strength of the absorption near the edge is uncertain. Where that absorption is strong, the index is uncertain too, even at long wavelengths. In a magnet one shift for all transitions is crude, and those within an ion's own shell, which colour many such crystals, are missing.", "The remaining notes are on the crystal's structure and ground state.", "In r²SCAN+rVV10, a gap as narrow as this crystal's is often half the real one, or less.", "By the formula's charges, its Sn has a partly filled s shell, so in the real crystal those ions may split into two valences, and have no moments. In our tests the lowest forms of BaBiO₃, SrBiO₃ and BiO₂ had two Bi sites and no moments."]}, "run_times": {"this_property": ["HSE06 single point with band energies, 2 runs (20 atoms, 8 k-points, spin-polarised): 48 s (bands at 5 k-points) and 94 s (bands at 3 k-points) on 16 vCPUs (Intel Xeon).", "r²SCAN+rVV10 single point with independent-particle optics (20 atoms, 108 k-points, 212 bands, k·p interpolation between the k-points, spin-polarised): 97 s on 16 vCPUs (Intel Xeon).", "r²SCAN+rVV10 single point with independent-particle optics (20 atoms, 108 k-points, 1 k-point for the optics, 28 empty bands, spin-polarised): 39 s on 16 vCPUs (Intel Xeon).", "Together these used 74 vCPU-minutes."]}}